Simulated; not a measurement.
{"formula": "Mn3Rh2Se8", "space_group": "C2/m", "property": "magnetic ordering temperature, exchange couplings and magnons", "method": {"name": "r²SCAN fit to collinear orders' energies, with a classical Monte Carlo", "program": "The DFT code and UppASD 6.0.2", "known_error": "On insulators in our tests, it came within a quarter of the measured ordering temperature for 8 of 17, and was mostly too high."}, "notes": ["The couplings are from the energies of collinear orders, with the relaxed crystal held. 25 runs were made, in cells of up to 26 atoms. The k-meshes have 32 to 72 points.", "The Curie–Weiss temperature is much rougher than an ordering temperature, and can have the wrong sign where couplings compete.", "For Cr, Mn, Fe and Ni, r²SCAN's couplings are about 1.2 to 2.2 times too strong (judging by Alaei et al., arXiv:2504.15764). Classical spins order too low, which partly hides that in the temperature.", "An element's sites are numbered as they come in the structure.", "The remaining notes are on the crystal's structure and ground state.", "r²SCAN can choose the wrong magnetic order, or give one to a crystal that really has none."], "caution": "Some of these results are doubtful; see the notes after them.", "values": {"neel_temperature_K": null}, "structure": {"cell": {"a": 12.614, "b": 7.272, "c": 6.535, "beta": 109.35}, "sites": [["Mn", "2a", 0, 0, 0], ["Mn", "4h", 0, 0.2515, 0.5], ["Rh", "4i", 0.2512, 0, 0.5118], ["Se", "4i", 0.118, 0, 0.728], ["Se", "4i", 0.3775, 0, 0.2857], ["Se", "8j", 0.1284, 0.2403, 0.2819]], "relaxed_in": "r²SCAN", "starting_structure": "a calculated one from the Alexandria database"}, "ground_state": {"method": "r²SCAN", "program": "dft", "energy_above_hull_meV_per_atom": 73, "magnetic_order": "antiferromagnetic"}, "notes_on_the_results": {"notes": ["The fit is too poor for any of the figures below to be given as a value. Such a misfit comes from couplings of more than two spins, from orbitals that are filled differently in different orders, or from longer couplings than could be fitted.", "They are fitted to E = −Σ J e·e over pairs of unit vectors, so a positive J favours parallel spins. There are 7 couplings, out to 6.5 Å, which take in those of longer bonds. Of the couplings, 3 are too small to tell from none, and taken as none. The fit has no separate term for one bond within that reach, at 6.54 Å, so its coupling is either missing or taken in by others. The fit misses the energies by 5.8 meV per spin, where those energies span 43 meV per spin. The spins are Mn1 5.0 and Mn2 3.0 μB, by the orders' net moments.", "The chief couplings in meV, each with the first atom's number of such neighbours and how their spins lie: Mn2–Mn2 +14.5 (1 at 3.61 Å, parallel), +11.6 (1 at 3.66 Å, parallel); Mn1–Mn2 +5.8 (4 at 3.74 Å, parallel), −4.2 (4 at 6.33 Å, opposed).", "All of one atom's couplings add up to: Mn1 +39.9, Mn2 +46.0 meV. In such a sum each counts as positive where it favours this order. In the model, parallel spins lie 11 meV per spin above this order, with the structure held.", "In the model this order is stable against every small turn, so no spiral, canting or other order lies lower.", "In a classical Monte Carlo (UppASD) it orders at 115 K, against 171 K in mean field. The Curie–Weiss temperature is +60 K for these classical spins.", "Magnons, by UppASD's linear spin-wave theory without anisotropy: their band is 48 meV wide, and long waves travel at 5.6 km/s in the fastest direction and 3.4 in the slowest.", "With the same couplings, quantum spins that all had one S would have mean-field and Curie–Weiss temperatures (S + 1)/S times as large as these classical ones. But the model's moments differ in size, and if the real spins do too, no such factor holds.", "The remaining notes are on the crystal's structure and ground state.", "Without a U, the gap in r²SCAN of a compound with moments on an open d shell can be several times too narrow."]}, "run_times": {"this_property": ["r²SCAN single point, 22 runs (26 atoms, spin-polarised): from 17 s (32 k-points) to 55 s (40 k-points) on 16 vCPUs (AMD EPYC), summing to 11 min.", "r²SCAN single point, 3 runs (13 atoms, 72 k-points, spin-polarised): 29 to 53 s each on 4 vCPUs (AMD EPYC), summing to 1.9 min.", "UppASD, classical Heisenberg Monte Carlo temperature scan with the model's ground state and spin waves (6 spins and 20 couplings per cell, supercells of some thousands of spins): 24 s on 16 vCPUs (AMD EPYC).", "Together these used 3.1 vCPU-hours."]}}